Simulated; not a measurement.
{"step": "CH3CHC* → CH2CHC* + H*", "face": "PtSi(011)", "about": "Part of a network of reactions for the thermal atomic layer deposition of PtSi on itself. The slab was cut from the crystal at rev-vdW-DF2's lattice (a = 5.657, b = 3.626, c = 5.967 Å), and is 8.2 Å thick, with its lowest 50% of atoms held and Si outermost. In rev-vdW-DF2 it had the lowest surface energy of 37 endings of 9 low-index faces that aren't polar, each in its smallest cell, at chemical potentials midway between those of the film's equilibria with its two neighbouring solids. In rev-vdW-DF2's tests of this slab with Cl, CO and an adatom, a finer k-mesh than the energies' moved an energy of adsorption by up to 0.02 eV (1.4%), and more held layers by 0.11 eV (9.7%), where the percentages are of those energies' mean size.", "method": "Plane-wave PAW DFT in our DFT code. rev-vdW-DF2 made the structures and vibrations, from starts that learned potentials proposed, and r²SCAN+rVV10, optB88-vdW and RPBE are single points on those structures. optB88-vdW is close kin to rev-vdW-DF2, so their agreement shows little, and RPBE has no dispersion, so it binds large fragments too weakly. A star marks what is adsorbed. Each fragment is alone in its cell on a clean face, where a film that grows is crowded and rough. Energies are electronic, with no zero-point energy unless they say so. The slab is Pt48Si48, with its lowest 48 atoms held, in a cell of 1.58 nm² by 25 Å, with a dipole correction. Its k-mesh is 2×2 shifted for structures and 2×2 shifted for energies, which are extrapolated from a Gaussian smearing of 0.2 eV. Each energy had a search for lower electronic states. rev-vdW-DF2's also tested for a magnet, and the other methods have spin only where it found one. Wavenumbers are with the slab held still, so by the reduced mass the stretch of a bond to one of its atoms is too low, by up to about half where that atom is much the lighter. Reactants and products are each at their lowest found, and apart, from runs that aren't among those timed here. Atoms count as bonded within 1.22 times the sum of their covalent radii plus 0.1 Å, and hollows of different stacking aren't told apart.", "search": "The learned potential PET-MAD began 18 scans and 40 guesses with the bonds half made, and refined the lowest, which it also tried at 24 other places. Another learned potential climbed from 32 copies of the lowest tops. DFT tried 3 of the lowest paths, and a lower one may exist. Moves between sites and conformers are taken to be faster than the step. One calculator jumped between all these structures, which is the likely cause of any warning on its trajectory's energy.", "known_errors": ["Against 15 barriers of small molecules on Ru, Rh, Ir and NiAl, derived from measurements (three are those of functionals that match molecular beams, one of them RPBE), the mean absolute error was 0.41 eV (46% of the mean size) in rev-vdW-DF2, 0.50 (55%) in r²SCAN+rVV10, 0.35 (39%) in optB88-vdW and 0.16 (18%) in RPBE. On average rev-vdW-DF2 put the 7 from the gas 0.56 eV (77%) too low, the 5 splittings on the surface 0.29 eV (31%) too low and the 3 recombinations 0.28 eV (22%) too high. In rev-vdW-DF2, 29 differences between them of over 0.2 eV (0.87 on average) were 58% off, and 86% had the right sign. So rev-vdW-DF2 missed our pass mark (0.2 eV and 25%, with differences under 50% off and 85% right in sign). RPBE met it. Trends between faces are barely tested. No measured case had a halogen, a precursor or a large ligand, or was on Mo or a silicide.", "A random 162 steps were searched again on PET-MAD alone, about three times as hard and from another seed. In rev-vdW-DF2 its top was over 0.1 eV lower (about 14% of a typical barrier) in 24, and that much higher in 11. Only 10 of the lower ones were converged saddles that lead to the products, and those were at most 0.5 eV lower.", "As a test of the program alone, VASP made r²SCAN+rVV10 single points on the same structures for 1099 steps of smaller fragments without spin. Its barriers differed from our DFT code's by a mean 0.004 eV (0.6% of their mean size), and by at most 0.03."], "outcome": "The top is a saddle that was converged on DFT's forces, with a negative curvature along its mode. DFT relaxations from its two sides gave the structures before and after it. Those could stop at 0.05 eV/Å, so either may be a shelf and no true minimum.", "top_above_the_reactants_eV": {"rev-vdW-DF2": 0.88, "r²SCAN+rVV10": 1.0, "optB88-vdW": 0.97, "RPBE": 1.29, "range": "0.41 eV, 40% of their mean size (0.12 eV without RPBE)"}, "reaction_energy_eV": {"rev-vdW-DF2": -0.37, "r²SCAN+rVV10": -0.59, "optB88-vdW": -0.26, "RPBE": -0.11, "range": "0.48 eV, 144% of their mean size (0.33 eV without RPBE)", "signs": "agree"}, "rates": {"about": "By transition-state theory, at kT/h over the highest in free energy of the top and the two sides, with no tunnelling, diffusion or count of equivalent paths. Where two fragments meet, a constant is per site, and is to be multiplied by both coverages. The adsorbate's atoms vibrate harmonically on a rigid slab, with imaginary modes and those under 50 cm⁻¹ raised to that, which understates the entropy of what is loosely bound.", "°C": [200, 300, 400], "forward": {"rev-vdW-DF2_zero_point_change_to_the_top_eV": -0.15, "rev-vdW-DF2_prefactor_over_the_top_at_300_°C_per_s": "7.0e+11", "log10_rate_constant_per_s": {"rev-vdW-DF2": [4.1, 5.4, 6.4], "r²SCAN+rVV10": [2.8, 4.4, 5.6], "optB88-vdW": [3.1, 4.7, 5.8], "RPBE": [-0.3, 1.9, 3.4], "range": [4.4, 3.5, 3.0], "range_without_RPBE": [1.3, 1.0, 0.8]}}, "backward": {"rev-vdW-DF2_zero_point_change_to_the_top_eV": -0.06, "rev-vdW-DF2_prefactor_over_the_top_at_300_°C_per_s": "8.6e+12", "log10_rate_constant_per_s": {"rev-vdW-DF2": [0.1, 2.4, 4.0], "r²SCAN+rVV10": [-3.4, -0.5, 1.5], "optB88-vdW": [0.4, 2.6, 4.2], "RPBE": [-1.4, 1.1, 2.9], "range": [3.8, 3.1, 2.7], "range_without_RPBE": [3.8, 3.1, 2.7]}}}, "in_rev-vdW-DF2": {"apart": {"CH3CHC*": "C to 2 Si", "CH2CHC*": "C to 1 Pt and 1 Si; C to 1 Si", "H*": "H to 1 Si"}, "along_the_path": {"before": {"eV_against_the_top_on_the_structures_mesh": -0.7, "parting_C4–H6_Å": 1.1, "bonded": "C to 2 Pt and 1 Si"}, "top": {"eV_against_the_top_on_the_structures_mesh": 0.0, "parting_C4–H6_Å": 1.58, "bonded": "C to 2 Pt and 1 Si; H to 1 Si"}, "after": {"eV_against_the_top_on_the_structures_mesh": -0.44, "parting_C4–H6_Å": 3.43, "bonded": "C to 2 Pt and 1 Si; H to 1 Si"}}, "at_the_top": {"bonds_to_the_slab_Å": {"C1–Si(s)": [1.84], "C1–Pt(s)": [2.14, 2.33], "H6–Si(s)": [1.66]}, "own_bonds_Å": {"C1–C2": 1.4, "C2–H3": 1.1, "C2–C4": 1.4, "C4–H5": 1.09, "C4–H7": 1.09}, "bader_charge_e": -1.16, "bader_charges_e": {"C1": -0.95, "C2": 0.02, "H3": 0.04, "C4": -0.06, "H5": 0.05, "H6": -0.3, "H7": 0.04}, "work_function_eV": {"clean": 5.07, "with_it": 4.76}, "d_band_centre_of_the_bonded_atoms_when_clean_eV": -3.4, "largest_move_of_a_slab_atom_Å": 0.38, "wavenumbers_cm-1": "901i 120 207 256 332 350 457 610 637 791 917 983 1039 1159 1226 1272 1404 1474 2990 3025 3117", "structure_Å": "C1 0.00 0.00 0.63; C2 -0.97 -0.21 1.62; H3 -1.86 0.43 1.63; C4 -0.96 -1.35 2.45; H5 -1.75 -1.48 3.19; H6 -1.36 -2.52 1.46; H7 -0.01 -1.84 2.67; Pt(s) -1.01 -0.99 -1.23; Pt(s) 0.44 1.49 -0.84; Si(s) 1.55 -0.87 0.17; Si(s) -1.20 -3.20 -0.05"}}, "doubts": ["Some of these results are doubtful; see the notes after them."], "notes_on_the_results": {"doubts": ["CH3CHC* moves an atom of the slab by 1.05 Å, so it doesn't simply lie on the face as that was cut."]}, "run_times": ["a search for a fragment's poses with the learned potential PET-MAD (103 atoms): 496 s on 16 vCPUs (AMD EPYC).", "a search for a step's saddles with the learned potential PET-MAD (103 atoms): 980 s on 16 vCPUs (Intel Xeon).", "rev-vdW-DF2 search for a saddle and its ends in our DFT code, with the learned potential PET-MAD choosing the steps, 2 runs (103 atoms): 779 to 1,068 s each on 16 vCPUs (AMD EPYC).", "rev-vdW-DF2 relaxation of a slab in our DFT code (96 atoms): 43 s on 16 vCPUs (AMD EPYC).", "rev-vdW-DF2 single point on a slab in our DFT code, with a search for lower electronic states, 3 runs (96 to 103 atoms): 25 to 687 s each on 16 vCPUs (AMD EPYC, Intel Xeon).", "r²SCAN+rVV10 single point on a slab in our DFT code, with a search for lower electronic states, 2 runs (96 to 103 atoms): 137 to 353 s each on 16 vCPUs (AMD EPYC, Intel Xeon).", "optB88-vdW single point on a slab in our DFT code, with a search for lower electronic states, 2 runs (96 to 103 atoms): 42 to 55 s each on 16 vCPUs (AMD EPYC).", "RPBE single point on a slab in our DFT code, with a search for lower electronic states, 2 runs (96 to 103 atoms): 25 to 103 s each on 16 vCPUs (AMD EPYC, Intel Xeon).", "searches for saddles and their ends with a learned potential, and not DFT (103 atoms): 17 s on one shared H100.", "rev-vdW-DF2 force constants of an adsorbate by finite differences in our DFT code, 2 runs (103 atoms): 689 to 1,614 s each on 16 vCPUs (Intel Xeon)."]}